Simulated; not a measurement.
{"formula": "Cs2GeSiTe4", "space_group": "Fddd", "property": "relaxed structure and formation energy", "method": {"name": "r²SCAN+rVV10", "program": "dft"}, "notes": ["A learned potential took the relaxation's first steps, and DFT finished it. No distortion of lower symmetry was looked for, except any that an order of spins or orbitals brings, so the crystal may be unstable against one.", "The values with spin–orbit coupling rest on a further run, with no atom moved. All the others leave it out.", "The hull is built from a list of measured and predicted phases of these elements, in the same method. Most of those were relaxed by a learned potential and then loosely by DFT, which in a few left the potential's cell as it was.", "Our list of phases has no other structure of this formula, so none was compared.", "Without spin–orbit coupling, a narrow gap in r²SCAN+rVV10 of a compound of Sb, Te, Hg or Tl can be too wide as well as too narrow."], "values": {"formation_energy_eV_per_atom": -0.585, "energy_above_hull_meV_per_atom": 74, "cohesive_energy_eV_per_atom": 3.14, "band_gap_eV": 0.8, "gap_is_direct": false, "least_direct_gap_eV": 1.02, "density_g_per_cm3": 4.39, "volume_Å3_per_atom": 41.47, "magnetic_order": "none", "formation_energy_with_spin_orbit_eV_per_atom": -0.58, "band_gap_with_spin_orbit_eV": 0.8, "least_direct_gap_with_spin_orbit_eV": 0.98, "dimensions_of_bonding": 3, "is_polar": false, "nearest_neighbours_Å": {"Si–Te": 2.53, "Ge–Te": 2.83, "Cs–Te": 3.87}, "neighbours": {"Cs": "8 Te at 3.87 to 4.27 Å", "Ge": "4 Te at 2.83 Å [GeTe₄ tetrahedron, angles 94 to 119°]", "Si": "4 Te at 2.53 Å [SiTe₄ tetrahedron]", "Te": "1 Si at 2.53 Å, 1 Ge at 2.83 Å (Si–Te–Ge 78°) and 4 Cs at 3.87 to 4.27 Å"}, "shortest_distances_of_other_pairs_Å": {"Ge–Si": 3.39}, "lowest_mixture_of_other_formulas": [{"formula": "Cs2SiTe4", "space_group": "C2/m", "share_of_atoms": 0.875, "formation_energy_eV_per_atom": -0.753, "structure_is_by_analogy": true}, {"formula": "Ge", "share_of_atoms": 0.125}], "energy_above_that_mixture_meV_per_atom": 74}, "structure": {"origin_choice": 2, "cell": {"a": 6.771, "b": 14.654, "c": 26.751}, "sites": [["Cs", "16g", 0.125, 0.125, 0.3053], ["Ge", "8a", 0.125, 0.125, 0.125], ["Si", "8b", 0.125, 0.125, 0.625], ["Te", "32h", 0.0899, 0.2768, 0.8192]], "relaxed_in": "r²SCAN+rVV10", "before_relaxation": {"source": "a calculated one from the Alexandria database", "space_group": "Fddd", "origin_choice": 2, "cell": {"a": 6.837, "b": 15.585, "c": 27.131}, "sites": [["Cs", "16g", 0.125, 0.125, 0.3069], ["Ge", "8a", 0.125, 0.125, 0.125], ["Si", "8b", 0.125, 0.125, 0.625], ["Te", "32h", 0.0874, 0.2798, 0.8204]]}}, "notes_on_the_results": {"notes": ["Through its 4 Te, Ge shares edges with 2 Si. Through its 4 Te, Si shares edges with 2 Ge. That count leaves out Cs.", "The formation energy is relative to bcc Cs, diamond Ge, diamond Si and trigonal Te.", "No moments survive from a start with parallel spins.", "The band gap is indirect, from a point near k = (0, 0.86, 0) to a point near k = (0.47, 0, 0). The least direct gap lies at a point near k = (0.38, 0, 0). Here k is in the reciprocal axes of the conventional cell."], "on_the_method": {"known_error": "On compounds with a large volume per atom in our tests, it missed measured formation enthalpies by 0.06 eV per atom and volumes by 1.7% on average. Its competing phases and elements may have used any of our builds. Put on one zero, their energies agreed within 0.13 meV per atom in nine of ten, but about one magnetic run in fifty ended in another state."}}, "run_times": {"relaxation_and_ground_state": ["The learned potential PET-MAD, first guess at the structure, which DFT may not use (16 atoms): 13 s on 4 vCPUs (Intel Xeon).", "r²SCAN+rVV10 single point, 2 runs (16 atoms, 20 k-points): 10 s and 20 s (spin-polarised) on 4 vCPUs (AMD EPYC).", "r²SCAN+rVV10 relaxation, 2 runs (16 atoms): 8 s (81 k-points, 2 steps) and 11 s (45 k-points, 7 steps) on 16 vCPUs (AMD EPYC).", "r²SCAN+rVV10 single point with band energies, 3 runs (16 atoms, 48 k-points): from 15 s (bands at 22 k-points) to 23 s (bands at 42 k-points) on 16 vCPUs (Intel Xeon), summing to 57 s.", "r²SCAN+rVV10+SOC single point with band energies (16 atoms, 20 k-points, bands at 12 k-points): 13 s on 16 vCPUs (AMD EPYC).", "Together these used 27 vCPU-minutes."]}}